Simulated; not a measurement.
{"formula": "BiGa2OF7", "space_group": "Imm2", "property": "electric field gradients and quadrupole couplings", "method": {"name": "r²SCAN", "program": "dft", "known_error": "In our tests on 74 crystals, 83 quadrupole couplings of various elements lay typically 10% from the measured ones, and within 25% four times in five, though small ones can be far off."}, "notes": ["The gradients are for atoms at rest. Vzz is the tensor's principal value of largest size. A coupling is the size of eQVzz/h, for the isotope's tabulated quadrupole moment Q (Stone, IAEA, INDC(NDS)-0833, 2021, and for Bi arXiv:2503.19488). A site's number counts its element's sites in the structure's order. The gradients are calculated with harder PAW data than usual, which can change the gradients at elements other than Bi by about a tenth.", "Spin–orbit coupling is left out, which can move the gradients at and beside Bi. In our tests it moved some heavy elements' by next to nothing, and Bi's in Bi₂Se₃ by over half.", "The remaining notes are on the crystal's structure and ground state.", "With spin–orbit coupling a gap in r²SCAN is usually too narrow, so it needn't be nearer the real one than the gap without."], "caution": "Some of these results are doubtful; see the notes after them.", "values": {"sites": {"Bi": {"Vzz_1e21_V_per_m2": -44.2, "asymmetry": 0.73, "Vzz_axis": "along c (towards a neighbouring O)", "isotope": "209Bi", "quadrupole_coupling_size_MHz": 451, "highest_NQR_line_MHz": 71.8}, "Ga": {"Vzz_1e21_V_per_m2": 6.11, "asymmetry": 0.58, "isotope": "69Ga", "quadrupole_coupling_size_MHz": 25.3, "highest_NQR_line_MHz": 13.3}, "O": {"Vzz_1e21_V_per_m2": -10.4, "asymmetry": 0.19, "isotope": "17O", "quadrupole_coupling_size_MHz": 6.42, "highest_NQR_line_MHz": 1.91}, "F1": {"Vzz_1e21_V_per_m2": -9.5, "asymmetry": 0.34}, "F2": {"Vzz_1e21_V_per_m2": -9.76, "asymmetry": 0.9}, "F3": {"Vzz_1e21_V_per_m2": -8.73, "asymmetry": 0.98}, "F4": {"Vzz_1e21_V_per_m2": 11.9, "asymmetry": 0.11}}}, "structure": {"cell": {"a": 5.9, "b": 7.218, "c": 7.317}, "sites": [["Bi", "2a", 0, 0, 0], ["Ga", "4c", 0.2466, 0, 0.4572], ["O", "2a", 0, 0, 0.2912], ["F", "2a", 0, 0, 0.6398], ["F", "2b", 0, 0.5, 0.1263], ["F", "2b", 0, 0.5, 0.7893], ["F", "8e", 0.2498, 0.2396, 0.9799]], "relaxed_in": "r²SCAN", "starting_structure": "a calculated one, made by putting other elements into a structure from the Materials Project or the Crystallography Open Database and relaxing it with the learned potential PET-OMat"}, "ground_state": {"method": "r²SCAN", "program": "dft", "energy_above_hull_meV_per_atom": 66, "magnetic_order": "none"}, "notes_on_the_results": {"notes": ["By Löwdin's projections, Bi's p orbital along the axis of Vzz holds 0.48 electrons, and the two across it 0.38 each on average. These counts move charge from anions to cations, so they compare only between sites with like neighbours, and to about 0.03 electron. In our tests an imbalance of under 0.2 electron followed the gradient poorly.", "Where the asymmetry is near 1, Vzz's sign and axis say little.", "The remaining notes are on the crystal's structure and ground state.", "Without spin–orbit coupling, a wide gap in r²SCAN of an oxide of Bi is typically within about 10% of the measured edge of absorption."]}, "run_times": {"this_property": ["r²SCAN single point with electric field gradients (11 atoms, 256 k-points, 800 eV cutoff): 42 s on 4 vCPUs (AMD EPYC).", "r²SCAN single point (11 atoms, 256 k-points): 20 s on 4 vCPUs (AMD EPYC).", "Together these used 4.1 vCPU-minutes."]}}